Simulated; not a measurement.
{"formula": "Rb2Cd(CO3)2", "space_group": "R-3m", "property": "Bader charges", "method": {"name": "r²SCAN, with Bader's analysis of the density", "program": "our DFT code", "known_error": "In our tests on over 100 crystals, our DFT code's and VASP's mean charges of an element differed by 0.01 e in the median, and by about 0.3 e at most, in perchlorates, where our DFT code's match a calculation with all the electrons."}, "notes": ["A Bader charge is not an oxidation state: in a salt it's usually smaller, and in an alloy it also counts how the atoms share the space.", "Our own script averages the atoms' charges, and gives any maximum of the density on a bond between two like atoms of a non-metal or metalloid to those atoms.", "The remaining notes are on the crystal's structure and ground state.", "The gap in r²SCAN is typically 20 to 30% too narrow, by our tests."], "values": {"mean_charges_e": {"Rb": 0.87, "Cd": 1.48, "C": 2.34, "O": -1.32}, "mean_basin_volumes_Å3": {"Rb": 22.9, "Cd": 14.3, "C": 3.4, "O": 15.0}}, "structure": {"cell": {"a": 5.425, "c": 18.507}, "sites": [["Rb", "6c", 0, 0, 0.2093], ["Cd", "3a", 0, 0, 0], ["C", "6c", 0, 0, 0.4059], ["O", "18h", 0.1374, 0.8626, 0.5924]], "relaxed_in": "r²SCAN", "starting_structure": "a calculated one, made by putting other elements into a structure from the Materials Project or the Crystallography Open Database and relaxing it with the learned potential PET-OMat"}, "ground_state": {"method": "r²SCAN", "program": "our DFT code", "energy_above_hull_meV_per_atom": 9, "magnetic_order": "none"}, "run_times": {"this_property": ["Our DFT code, r²SCAN single point with Bader charges (11 atoms, 245 k-points): 9 s on 4 vCPUs (Intel Xeon)."]}}